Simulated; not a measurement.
{"formula": "Tl3AcSc2Se6", "space_group": "C2/m", "property": "electric field gradients and quadrupole couplings", "method": {"name": "r²SCAN+rVV10", "program": "dft", "known_error": "In our tests on 74 crystals, 83 quadrupole couplings of various elements lay typically 10% from the measured ones, and within 25% four times in five, though small ones can be far off."}, "notes": ["The gradients are for atoms at rest. Vzz is the tensor's principal value of largest size. A coupling is the size of eQVzz/h, for the isotope's tabulated quadrupole moment Q (Stone, IAEA, INDC(NDS)-0833, 2021). A site's number counts its element's sites in the structure's order.", "Spin–orbit coupling is left out, which can move the gradients at and beside Tl. In our tests it moved some heavy elements' by next to nothing, and Bi's in Bi₂Se₃ by over half.", "We haven't compared a gradient at Tl1, Tl2 and Ac with measurement, so the known error doesn't cover it.", "The remaining notes are on the crystal's structure and ground state.", "Without spin–orbit coupling, a narrow gap in r²SCAN+rVV10 of a compound of Sb, Te, Hg or Tl can be too wide as well as too narrow."], "caution": "Some of these results are doubtful; see the notes after them.", "structure": {"cell": {"a": 7.196, "b": 12.373, "c": 7.993, "beta": 107.28}, "sites": [["Tl", "2a", 0, 0, 0], ["Tl", "4g", 0, 0.3422, 0], ["Sc", "4h", 0, 0.1666, 0.5], ["Ac", "2d", 0, 0.5, 0.5], ["Se", "4i", 0.1988, 0, 0.6974], ["Se", "8j", 0.2476, 0.1837, 0.2935]], "relaxed_in": "r²SCAN+rVV10", "starting_structure": "a calculated one from the Alexandria database"}, "values": {"sites": {"Tl1": {"Vzz_1e21_V_per_m2": -13.5, "asymmetry": 0.15}, "Tl2": {"Vzz_1e21_V_per_m2": -8.36, "asymmetry": 0.91}, "Sc": {"Vzz_1e21_V_per_m2": 0.41, "asymmetry": 0.08, "Vzz_axis": "towards a neighbouring Se", "isotope": "45Sc", "quadrupole_coupling_size_MHz": 2.21, "highest_NQR_line_MHz": 0.472}, "Ac": {"Vzz_1e21_V_per_m2": 14.9, "asymmetry": 0.4}, "Se1": {"Vzz_1e21_V_per_m2": -3.19, "asymmetry": 0.32}, "Se2": {"Vzz_1e21_V_per_m2": -3.69, "asymmetry": 0.76}}}, "ground_state": {"method": "r²SCAN+rVV10", "program": "dft", "energy_above_hull_meV_per_atom": 41, "magnetic_order": "none"}, "notes_on_the_results": {"notes": ["Where the asymmetry is near 1, Vzz's sign and axis say little."]}, "run_times": {"this_property": ["r²SCAN+rVV10 single point with electric field gradients (12 atoms, 108 k-points): 12 s on 16 vCPUs (Intel Xeon)."]}}